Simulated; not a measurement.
{"formula": "CdMoTeO6", "space_group": "P-42_1m", "property": "an insulator's quasiparticle gap, as photoemission measures it", "method": {"name": "G₀W₀, starting from the crystal as relaxed in r²SCAN+rVV10", "program": "dft", "settings": {"start": "r²SCAN"}, "as_run": ["G₀W₀ from r²SCAN, by the DFT code, on the structure that r²SCAN+rVV10 relaxed in the DFT code, with the screening's full dependence on frequency and without spin–orbit coupling or phonons."], "by_quantity": ["band gap, least direct gap: G₀W₀ from r²SCAN"], "in_general": "One step of many-body perturbation theory corrects a starting functional's band edges for screened exchange and correlation. Excitons, phonons and spin–orbit coupling, which usually lower absorption edges, are left out. Started from r²SCAN it averaged 0.1 eV above 24 simple solids' measured gaps, and started from HSE06 0.3, scattering by 0.2. From r²SCAN, shallow filled d levels left gaps too narrow, by 1.4 eV in CuCl and 0.5 in ZnO, probably partly because our basis is incomplete. The DFT code calculates the quasiparticle levels. Our own scripts extrapolate them in plane waves and k-points, interpolate the corrections onto the crystal's denser bands, and for heavy atoms may estimate spin–orbit coupling from its effect in r²SCAN."}, "notes": ["G₀W₀ from r²SCAN, by the DFT code, on the structure that r²SCAN+rVV10 relaxed in the DFT code, with the screening's full dependence on frequency and without spin–orbit coupling or phonons."], "caution": "Some of these results are doubtful; see the notes after them.", "structure": {"cell": {"a": 5.261, "c": 8.991}, "sites": [["Cd", "2a", 0, 0, 0], ["Mo", "2c", 0, 0.5, 0.3155], ["Te", "2c", 0, 0.5, 0.7383], ["O", "4e", 0.1821, 0.6821, 0.4321], ["O", "4e", 0.2823, 0.7823, 0.7869], ["O", "4e", 0.306, 0.806, 0.1258]], "relaxed_in": "r²SCAN+rVV10", "starting_structure": "a measured one from the Crystallography Open Database"}, "values": {"band_gap_by_G₀W₀_from_r²SCAN_in_eV": 4.98, "least_direct_gap_by_G₀W₀_from_r²SCAN_in_eV": 5.05, "excess_of_the_least_direct_gap_over_the_band_gap_by_G₀W₀_from_r²SCAN_in_eV": 0.06}, "notes_on_the_results": {"notes": ["Band gap by G₀W₀: 4.98 eV, indirect, from a point near k = (0.38, 0.38, 0.5) to R. The least direct gap is 5.05 eV, at R. In r²SCAN+rVV10 the valence-band top is at a point near k = (0.21, 0, 0.5), where G₀W₀'s band is too near its own top to tell which is higher. Here k is in the reciprocal axes of the conventional cell.", "In r²SCAN without rVV10, G₀W₀'s two edge states lie 3.48 eV apart. With bare exact exchange in place of r²SCAN's exchange and correlation they would lie 12.0 eV apart, so screening takes back 7.0 eV. The quasiparticles' weights Z are 0.77 at the top and 0.78 at the bottom.", "Convergence: 32 k-points, with the screening and the empty bands cut off at 100 eV, give an unconverged 4.86 eV. Extrapolating the mesh, from 8 and 32 points, changes that by −0.01 eV. Extrapolating the basis, by runs with harder PAW files and cutoffs of up to 260 eV on a coarser mesh, and by a remainder that is fitted to higher cutoffs in small cells, changes it by +0.14 eV. An edge lies between the mesh's points, where the correction is interpolated. The numerical error is about ±0.06 eV, mostly from the basis."], "on_the_method": {"caveats": ["An edge lies between the mesh's points, where the correction is interpolated. The numerical error is about ±0.06 eV, mostly from the basis."], "uncertainty_of_the_calculation": {"band gap": "0.06 eV"}}}, "run_times": {"this_calculation": ["G₀W₀@r²SCAN quasiparticle energies with their ground state, 4 runs (18 atoms): from 16 s (4 k-points, 651 bands, 100 eV screening cutoff) to 68 s (4 k-points, 1,284 bands, 165 eV screening cutoff) on 4 vCPUs (AMD EPYC), summing to 2.6 min.", "G₀W₀@r²SCAN quasiparticle energies with their ground state, 2 runs (18 atoms): 52 s (4 k-points, 2,455 bands, 260 eV screening cutoff) and 1.7 min (32 k-points, 651 bands, 100 eV screening cutoff) on 16 vCPUs.", "r²SCAN+rVV10 single point with band energies, 2 runs (18 atoms, 36 k-points): 9 s (bands at 3 k-points) and 10 s (bands at 4 k-points) on 4 vCPUs (AMD EPYC).", "r²SCAN single point, 2 runs (18 atoms): 18 s (36 k-points) and 24 s (150 k-points) on 4 vCPUs (AMD EPYC).", "r²SCAN single point with band energies, 4 runs (18 atoms, 36 k-points): from 9 s (bands at 3 k-points) to 32 s (bands at 45 k-points) on 4 vCPUs (AMD EPYC), summing to 81 s.", "r²SCAN+SOC single point with band energies (18 atoms, 36 k-points, with a search for the band edges over many further k-points): 16 s on 16 vCPUs (AMD EPYC).", "Together these used 65 vCPU-minutes."]}}